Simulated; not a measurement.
{"formula": "Ca2TiSiO6", "space_group": "Fm-3m", "property": "elastic stiffness", "method": {"name": "r²SCAN, from the stresses under strains of about 1% with the atoms relaxed, at 0 K", "program": "dft", "known_error": "In our tests of r²SCAN on semiconductors and insulators without moments, the bulk modulus was typically 6% from the measured one (167 crystals), and the shear modulus 4%, mostly too high (57)."}, "notes": ["The constants are the independent ones, in Voigt's notation.", "The first three moduli are a polycrystal's, as Hill's means of Reuss's and Voigt's bounds, and they give the sound speeds and the Debye temperature. The hydrostatic bulk modulus is a single crystal's, in the limit of zero pressure. The minimum conductivity is Cahill's estimate of what vibrations alone would carry in the same solid fully disordered, at high temperature, and isn't the crystal's.", "An elastically stable crystal can still have unstable vibrations.", "The remaining notes are on the crystal's structure and ground state.", "The measured crystal that matches it was made under high pressure, and may be only metastable at normal pressure.", "The gap in r²SCAN is typically 20 to 30% too narrow, by our tests."], "values": {"bulk_modulus_GPa": 218, "shear_modulus_GPa": 139, "young_modulus_GPa": 343, "poisson_ratio": 0.24, "elastically_stable": true, "elastic_constants_GPa": {"C11": 382, "C12": 136, "C44": 150}, "density_g_per_cm3": 4.11, "hydrostatic_bulk_modulus_GPa": 218, "bulk_modulus_bounds_GPa": [218, 218], "shear_modulus_bounds_GPa": [138, 139], "universal_anisotropy_index": 0.05, "bulk_over_shear_modulus": 1.57, "young_moduli_along_x_y_z_GPa": [310, 310, 310], "linear_compressibilities_along_x_y_z_per_TPa": [1.53, 1.53, 1.53], "longitudinal_sound_speed_km_per_s": 9.9, "transverse_sound_speed_km_per_s": 5.81, "mean_sound_speed_km_per_s": 6.44, "debye_temperature_K": 884, "minimum_lattice_thermal_conductivity_W_per_m_K": 2.5}, "measured": ["The measured bulk modulus is 188 GPa, by ultrasonic interferometry, on a polycrystal (Sinelnikov et al., Physics and Chemistry of Minerals, 1998).", "The measured isotropic shear modulus is 109 GPa, by ultrasonic interferometry, on a polycrystal (Sinelnikov et al., Physics and Chemistry of Minerals, 1998).", "Crystals usually soften as they warm, so a modulus that is measured at room temperature tends to lie below the true one at 0 K.", "Measured: bulk modulus 188 GPa (ultrasonic interferometry).", "Measured: shear modulus 109 GPa (ultrasonic interferometry)."], "structure": {"cell": {"a": 7.413}, "sites": [["Ca", "8c", 0.25, 0.25, 0.25], ["Ti", "4a", 0, 0, 0], ["Si", "4b", 0.5, 0.5, 0.5], ["O", "24e", 0.2605, 0, 0]], "relaxed_in": "r²SCAN", "starting_structure": "a measured one from the Crystallography Open Database"}, "ground_state": {"method": "r²SCAN", "program": "dft", "energy_above_hull_meV_per_atom": 82, "magnetic_order": "none"}, "run_times": {"this_property": ["r²SCAN relaxation in a fixed cell for the elastic constants, 2 runs (10 atoms, 6×6×6 k-mesh, 4 steps): 10 to 11 s each on 4 vCPUs (AMD EPYC)."]}}